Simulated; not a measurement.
{"formula": "(NH4)6Sb4(SO4)3F12", "space_group": "P3", "property": "the electronic and static permittivities, Born charges and optical vibrations at Γ", "method": {"name": "the dielectric response, starting from the crystal as relaxed in PBE0", "program": "our DFT code", "run_in": "PBE0", "as_run": ["Our DFT code calculated the response to a field by perturbation theory in PBE0, for the relaxed crystal."], "by_quantity": ["birefringence: PBE0, of the electrons alone, at long wavelengths; in size", "refractive index: PBE0, of the electrons alone, at long wavelengths"], "in_general": "Perturbation theory gives the electronic permittivity and, except in most magnets, the Born charges. Where it can't take the ground state's functional, another stands in. Harmonic vibrations give the ions' part. Against measurements, r²SCAN's electronic permittivity was typically 5% off (HSE06's 2%), at worst 31% high or 66% low, and the top frequency 3%. Across 120 crystals, r²SCAN's static permittivity was typically 4% off below 20, and 21% above. Our DFT code gives the electrons' response and force constants. A repeat uses VASP. Our own scripts take slopes where runs give only forces or Berry phases, impose symmetry and sum rules, find the modes, and apply Gonze and Lee's formulas."}, "values": {"electronic_permittivity": 2.35, "static_permittivity": null, "refractive_index": 1.534, "birefringence": 0.009, "lowest_optical_vibration_at_Γ_in_cm⁻¹": null, "highest_vibration_at_Γ_without_the_longitudinal_shift_in_cm⁻¹": null, "highest_vibration_at_Γ_with_the_longitudinal_shift_in_cm⁻¹": null}, "structure": {"cell": {"a": 17.395, "c": 7.602}, "sites": [["N", "3d", 0.0345, 0.277, 0], ["N", "3d", 0.0679, 0.4808, 0.6845], ["N", "3d", 0.1164, 0.7342, 0.4743], ["N", "3d", 0.2636, 0.2228, 0.7946], ["N", "3d", 0.3899, 0.1123, 0.3563], ["N", "3d", 0.4499, 0.394, 0.1639], ["H", "3d", 0.008, 0.5616, 0.1728], ["H", "3d", 0.0422, 0.2488, 0.1116], ["H", "3d", 0.0176, 0.7927, 0.766], ["H", "3d", 0.0617, 0.2621, 0.8946], ["H", "3d", 0.0652, 0.4774, 0.5486], ["H", "3d", 0.0678, 0.6716, 0.5083], ["H", "3d", 0.0807, 0.5415, 0.73], ["H", "3d", 0.0663, 0.3449, 0.0183], ["H", "3d", 0.1163, 0.4682, 0.7272], ["H", "3d", 0.0859, 0.7713, 0.4508], ["H", "3d", 0.1483, 0.7333, 0.3623], ["H", "3d", 0.1611, 0.7614, 0.5755], ["H", "3d", 0.2558, 0.1634, 0.7518], ["H", "3d", 0.274, 0.2285, 0.9289], ["H", "3d", 0.2843, 0.0316, 0.977], ["H", "3d", 0.3172, 0.273, 0.7287], ["H", "3d", 0.3337, 0.1117, 0.3139], ["H", "3d", 0.3889, 0.0546, 0.3211], ["H", "3d", 0.3904, 0.3353, 0.1743], ["H", "3d", 0.3935, 0.1179, 0.4904], ["H", "3d", 0.4453, 0.1649, 0.304], ["H", "3d", 0.4248, -0.0075, 0.7301], ["H", "3d", 0.4918, 0.3984, 0.2644], ["H", "3d", 0.4794, 0.3979, 0.0453], ["Sb", "1a", 0, 0, 0.0012], ["Sb", "1b", "1/3", "2/3", 0.474], ["Sb", "1c", "2/3", "1/3", 0.3848], ["Sb", "3d", 0.0223, 0.1566, 0.5155], ["Sb", "3d", 0.2144, 0.715, 0.9634], ["Sb", "3d", 0.4992, 0.1906, 0.8752], ["S", "3d", 0.1295, 0.5072, 0.2257], ["S", "3d", 0.1983, 0.169, 0.2488], ["S", "3d", 0.4907, 0.3508, 0.6169], ["O", "3d", 0.0139, 0.8168, 0.4242], ["O", "3d", 0.0267, 0.8774, 0.1343], ["O", "3d", 0.0493, 0.4468, 0.3243], ["O", "3d", 0.1305, 0.4681, 0.0521], ["O", "3d", 0.1297, 0.5918, 0.1965], ["O", "3d", 0.2058, 0.0879, 0.2737], ["O", "3d", 0.2096, 0.5238, 0.3229], ["O", "3d", 0.2809, 0.2389, 0.1712], ["O", "3d", 0.4095, 0.3551, 0.5882], ["O", "3d", 0.4677, 0.2562, 0.6253], ["O", "3d", 0.532, 0.3936, 0.7867], ["O", "3d", 0.5536, 0.3946, 0.4707], ["F", "3d", 0.0615, 0.2631, 0.3786], ["F", "3d", 0.0998, 0.6396, 0.8489], ["F", "3d", 0.0989, 0.0257, 0.8403], ["F", "3d", 0.1063, 0.2358, 0.6998], ["F", "3d", 0.1533, 0.7599, 0.1013], ["F", "3d", 0.1995, 0.4298, 0.7748], ["F", "3d", 0.2368, 0.6496, 0.6346], ["F", "3d", 0.245, 0.0628, 0.6305], ["F", "3d", 0.386, 0.173, 0.9668], ["F", "3d", 0.4268, 0.0939, 0.7136], ["F", "3d", 0.4756, 0.0939, 0.0388], ["F", "3d", 0.5645, 0.2674, 0.2298]], "relaxed_in": "PBE0", "starting_structure": "one from the Crystallography Open Database (Waskowska and Lis, Acta Crystallographica C (39,1983-), 1988), to which we added H by geometry, and in which we moved one misplaced Sb site"}, "notes_on_the_results": {"notes": ["Our DFT code calculated the response to a field by perturbation theory in PBE0, for the relaxed crystal.", "Electronic permittivity ε∞, with the ions held: 2.34 in the plane of a and b and 2.37 along c, with a mean of 2.35. Well below the gap and above the vibrations, the mean gives a refractive index of 1.534, and the birefringence is 0.009, with the higher index for a field along c.", "Born charges in e, as means over directions, with their range over an element's sites: N −0.66 to −0.56, H +0.41 to +0.59, Sb +3.44 to +3.62, S +3.63 to +3.65, O −1.68 to −1.57, F −1.21 to −1.01.", "The run for the vibrations at Γ was stopped at our time limit, so neither they nor the static permittivity are given."]}, "run_times": {"this_calculation": ["Our DFT code, PBE0 DFPT Γ-point phonons with their ground state, unfinished (183 atoms, 3 k-points): 20 h on 32 vCPUs (Intel Xeon).", "Our DFT code, PBE0 single point (183 atoms, 2 k-points): 2.0 min on 16 vCPUs (AMD EPYC).", "Our DFT code, PBE0 DFPT permittivity and Born charges with their ground state (183 atoms, 2 k-points): 1.7 h on 32 vCPUs (Intel Xeon).", "Together these used 696 vCPU-hours."]}}